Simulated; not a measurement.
{"formula": "Lu2Hf2O7", "space_group": "C2/m", "property": "lattice thermal conductivity", "of": {"temperature_K": 300}, "method": {"name": "the phonons' Boltzmann equation with three-phonon, four-phonon and isotope scattering, and wave-like tunnelling between branches, on forces from r²SCAN", "program": "The DFT code, phono3py 4.13 and FourPhonon 1.3, with our own scripts for the force constants", "known_error": "In our test of r²SCAN near 300 K on 7 crystals with such strongly damped phonons, it was typically a factor of 1.4 from the measured value, and mostly too low."}, "notes": ["The crystal is taken as perfectly ordered, and any mixing of its elements on one kind of site, as in a solid solution, would usually lower the conductivity, and greatly if their masses differ widely.", "The conductivity is a mean over directions, for the perfect lattice as it is at 0 K, whether or not that survives to this temperature.", "The force constants were fitted to the forces in 128 randomly displaced supercells, with Born charges found by perturbation theory with r²SCAN.", "The strongest bonds set the cubic forces' share, which says little of a loosely held atom.", "The carriers' medians are weighted by the heat that each mode carries, and that of the free path needn't be the product of the other two. These medians follow whichever modes still carry the heat, so more scattering can raise them.", "Branches are counted from the lowest at each wavevector.", "The phonons' mesh has 810 wavevectors, and a listed mode's share of the heat is that of all its equivalent wavevectors together. The modes nearest Γ also stand for the longer waves that the mesh misses, so their shares, and those of the lowest frequencies, depend on the mesh. The four-phonon rates are sampled at random, so the lifetime and share of a mode that is scattered mostly that way can be far off.", "Tunnelling between branches is in the conductivity, and is left out of the shares of the heat and of the medians.", "The grains' walls are taken to scatter every phonon. The values by axis within one grain have the bulk crystal's tunnelling.", "An element's sites are numbered in the order in which the structure lists them.", "Wavevectors q are in the reciprocal axes of the conventional cell.", "The values leave out spin–orbit coupling.", "The remaining notes are on the crystal's structure and ground state.", "The gap in r²SCAN is typically 20 to 30% too narrow, by our tests.", "With spin–orbit coupling a gap in r²SCAN is usually too narrow, so it needn't be nearer the real one than the gap without."], "caution": "Some of these results are doubtful; see the notes after them.", "values": {"conductivity_W_per_m_K": 4.3, "conductivity_by_axis_W_per_m_K": {"a": 4.7, "b": 4.2, "c": 4.0}, "isotopically_pure_conductivity_W_per_m_K": 4.3, "conductivity_in_100_nm_grains_W_per_m_K": 3.1, "conductivity_by_axis_within_one_100_nm_grain_W_per_m_K": {"a": 3.3, "b": 3.0, "c": 2.9}, "frequency_below_which_heat_is_carried_in_100_nm_grains_cm-1": {"50%": 56, "90%": 359}, "percent_of_heat_by_the_lowest_three_branches_in_100_nm_grains": 66, "lattice_thermal_diffusivity_mm2_per_s": 2.1, "isochoric_heat_capacity_MJ_per_m3_K": 2.1, "heat_carriers": {"median_free_path_nm": 33, "median_speed_km_per_s": 2.5, "median_lifetime_ps": 12, "percent_of_heat_capacity_that_carries_half_the_heat": 1.2}, "frequency_below_which_heat_is_carried_cm-1": {"50%": 43, "90%": 210}, "percent_of_heat_by_frequency_cm-1": {"0 to 50": 58, "50 to 100": 23, "100 to 150": 6, "150 to 200": 2, "200 to 250": 1, "250 to 300": 1, "300 to 350": 1, "350 to 400": 2, "400 to 450": 1, "over 450": 5}, "percent_of_heat_by_branch": {"1": 32, "2": 30, "3": 13, "4": 5, "5": 2, "6": 2, "7 to 33": 16}, "modes_that_carry_the_most_heat": [{"branch": 2, "at": "q = (0, 1/5, 0)", "equivalent_wavevectors": 2, "frequency_cm-1": 19, "speed_km_per_s": 2.5, "lifetime_ps": 130, "percent_of_heat": 2.7}, {"branch": 2, "at": "q = (1/9, 0, 0)", "equivalent_wavevectors": 2, "frequency_cm-1": 15, "speed_km_per_s": 2.8, "lifetime_ps": 130, "percent_of_heat": 2.2}, {"branch": 1, "at": "q = (0, 1/5, 1/9)", "equivalent_wavevectors": 4, "frequency_cm-1": 18, "speed_km_per_s": 2.5, "lifetime_ps": 64, "percent_of_heat": 2.1}, {"branch": 2, "at": "q = (0, 0, 1/9)", "equivalent_wavevectors": 2, "frequency_cm-1": 17, "speed_km_per_s": 2.8, "lifetime_ps": 86, "percent_of_heat": 1.9}, {"branch": 2, "at": "q = (0, 1/5, 1/9)", "equivalent_wavevectors": 4, "frequency_cm-1": 25, "speed_km_per_s": 3.0, "lifetime_ps": 38, "percent_of_heat": 1.8}, {"branch": 2, "at": "q = (1/9, 0, −1/9)", "equivalent_wavevectors": 2, "frequency_cm-1": 22, "speed_km_per_s": 2.9, "lifetime_ps": 76, "percent_of_heat": 1.6}, {"branch": 1, "at": "q = (1/9, 0, 0)", "equivalent_wavevectors": 2, "frequency_cm-1": 14, "speed_km_per_s": 2.5, "lifetime_ps": 110, "percent_of_heat": 1.5}, {"branch": 1, "at": "q = (1/9, 1/5, −1/9)", "equivalent_wavevectors": 4, "frequency_cm-1": 26, "speed_km_per_s": 2.4, "lifetime_ps": 50, "percent_of_heat": 1.4}], "heat_capacity_weighted_anharmonic_linewidth_percent_of_frequency": 4.1, "cubic_forces_at_classical_thermal_displacements_percent_of_harmonic": 15, "four_phonon_percent_of_heat_carrying_phonons_scattering": 16, "tunnelling_percent_of_conductivity": 8}, "structure": {"cell": {"a": 6.805, "b": 9.298, "c": 5.509, "beta": 100.06}, "sites": [["Lu", "4g", 0, 0.31, 0], ["Hf", "4i", 0.2572, 0, 0.3985], ["O", "2c", 0, 0, 0.5], ["O", "4i", 0.4415, 0, 0.733], ["O", "8j", 0.2315, 0.1759, 0.1989]], "relaxed_in": "r²SCAN", "starting_structure": "a calculated one from the Alexandria database"}, "ground_state": {"method": "r²SCAN", "program": "dft", "energy_above_hull_meV_per_atom": 129, "magnetic_order": "none"}, "notes_on_the_results": {"notes": ["The conductivity would be 21% higher without four-phonon scattering, and 1% lower in the relaxation-time approximation.", "Our own correction for the longest sound waves, which phono3py's mesh samples poorly, gives 11% of the conductivity.", "Tunnelling isn't calculated again for the mean values without four-phonon scattering, with one isotope of each element and in grains, but is held at 0.34 W/(m K).", "By the fitted force constants, the lowest optical mode at Γ is 59 cm⁻¹, moving the atoms mostly along b, with 59% of its kinetic energy on Hf and 37% on O (36% on O3); and the lowest mode of the waves that double the cell, at q = (1/2, 1/2, 0), is 34 cm⁻¹, with 46% of its kinetic energy on Hf, 43% on Lu and 10% on O. Under 40 cm⁻¹ the fit can be off by tens of cm⁻¹, and can hide a weak instability.", "At 300 K its phonons are strongly damped. Heat then also shifts their frequencies, which is left out, and can change the value by a third or more.", "A separate calculation of its harmonic spectrum, by frozen waves, found no imaginary mode at its own wavevectors.", "The remaining notes are on the crystal's structure and ground state.", "Another structure of this formula, one built by analogy in space group Fd-3m, lies 42 meV per atom below the crystal."]}, "run_times": {"this_property": ["Drawing of randomly displaced supercells: 2 s on 4 vCPUs (AMD EPYC).", "r²SCAN single point, 86 runs: from 15 s (33 atoms, 6 k-points) to 47 s (44 atoms, 9 k-points) on 4 vCPUs (AMD EPYC), summing to 38 min.", "r²SCAN single point, 46 runs: from 10 s (55 atoms, 6 k-points) to 32 s (44 atoms, 12 k-points) on 16 vCPUs (AMD EPYC), summing to 14 min.", "r²SCAN DFPT permittivity and Born charges with their ground state (11 atoms, 60 k-points, further k-points of its own for the field's response): 18 s on 16 vCPUs (AMD EPYC).", "phono3py and FourPhonon, phonon Boltzmann transport with three-phonon scattering and randomly sampled four-phonon processes, after a fit of force constants to given forces (11 atoms, 810 three-phonon q-points): 5.9 min on 16 vCPUs (Intel Xeon).", "Together these used 7.9 vCPU-hours."]}}